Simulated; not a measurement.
{"formula": "ZnPaBr6", "space_group": "C2/m", "property": "magnetic ground state among collinear orders", "method": {"name": "r²SCAN+rVV10", "program": "dft", "known_error": "On compounds of Ce, Yb and the actinides in our tests, it told rightly whether a magnet has a net moment or is an antiferromagnet in 29 of 41, and gave moments to 30 of 43 that have no magnetic order. Its competing phases and elements may have used any of our builds. Put on one zero, their energies agreed within 0.13 meV per atom in nine of ten, but about one magnetic run in fifty ended in another state."}, "notes": ["The moments are spins alone, and a site's is that within a sphere whose radius is about 0.4 of its atom's shortest bond.", "The values with spin–orbit coupling rest on a further run, with no atom moved and the spins started along c. All the others leave it out.", "Few compounds of Pa have been made, so a missing competing phase is likelier than usual.", "A partly filled 5f shell has several states in r²SCAN, and a calculation can end in one that is up to 0.1 eV per atom above the lowest, with another gap and another ranking of the magnetic orders.", "The moments on protactinium are the spins alone, without the orbital moment, which opposes the spin and is usually as large or larger. The real moments on protactinium, and their order, may be quite different, or they may vanish.", "r²SCAN puts the filled 5f levels of protactinium too high and the empty ones too low, so the real gap may be much wider than r²SCAN's, as it was by 1.5 to 2 eV in our tests of three dioxides.", "With spin–orbit coupling a gap in r²SCAN+rVV10 is usually too narrow, so it needn't be nearer the real one than the gap without."], "caution": "Some of these results are doubtful; see the notes after them.", "structure": {"cell": {"a": 6.713, "b": 11.644, "c": 6.708, "beta": 109.05}, "sites": [["Zn", "2a", 0, 0, 0], ["Pa", "2d", 0, 0.5, 0.5], ["Br", "4i", 0.2505, 0, 0.7563], ["Br", "8j", 0.2265, 0.1614, 0.2331]], "relaxed_in": "r²SCAN+rVV10", "starting_structure": "a calculated one from the Alexandria database"}, "values": {"magnetic_order": "ferromagnetic", "kind_of_order_is_decided_in_this_method": false, "net_moment_μB_per_formula_unit": 1.0, "magnetisation_T": 0.047, "site_moments_μB": {"Pa": 0.97}, "with_spin_orbit": {"sizes_of_spin_moments_μB": {"Pa": 0.89}, "net_spin_moment_μB_per_formula_unit": 0.93}, "without_it_on_the_same_k_points": {"sizes_of_spin_moments_μB": {"Pa": 0.97}, "net_spin_moment_μB_per_formula_unit": 1.0}, "list_of_orders": [{"order": "spins opposed in half of the Pa–Pa pairs at 6.72 Å", "energy_meV_per_magnetic_atom": -0.1}, {"order": "spins opposed in 1/4 of the Pa–Pa pairs at 6.72 Å", "energy_meV_per_magnetic_atom": -0.1}, {"order": "spins opposed in 3/4 of the Pa–Pa pairs at 6.72 Å", "energy_meV_per_magnetic_atom": 0.0}, {"order": "parallel spins", "energy_meV_per_magnetic_atom": 0}]}, "ground_state": {"method": "r²SCAN+rVV10", "program": "dft", "energy_above_hull_meV_per_atom": 71}, "notes_on_the_results": {"notes": ["By their coarse meshes of k-points, the list's energies can be several meV off.", "The lowest orders that were compared lie within 1 meV per magnetic atom of each other, so in this method the crystal would order only below about 10 K, if at all, unless other pairs of spins couple more strongly.", "The magnetic order is undecided, since the lowest states are too close to rank with confidence. One of them has opposed spins and no net moment, and the values are for another.", "No state is clearly lower than this one, of those found from 11 collinear starts. The list's distances and energies, per Pa, are from rougher runs with fewer k-points, on the structure relaxed from parallel spins. With the full k-points, and relaxed only where that promised a gain, the best other state lies 0.1 meV per Pa lower. That is so slight that parallel spins are shown by convention. The gap depends on the order: in r²SCAN+rVV10 and on the same k-points, another state, with opposed spins and no net moment, has a gap that is 0.10 eV wider. The list leaves out the state without moments, which lies at +614."]}}